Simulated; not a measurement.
{"material": "amorphous Sb₃₁Te₃₇Se₃₂", "family": "selector and phase-change alloys", "design": {"base": "Sb", "second": "Te", "second_percent": 37, "third": "Se", "third_percent": 32, "fourth": null, "fourth_percent": 0}, "nominal_atomic_percent": {"Sb": 31.0, "Se": 32.0, "Te": 37.0}, "method": "One cell of this glass, which learned potentials quenched from the melt and DFT then relaxed. One cell's values scatter about the glass's. The melts were cooled under a load, which was chosen to bring six trial glasses near their measured densities. So fast a quench leaves more disorder than a real glass has, and the composition may really crystallise or unmix. The cells were relaxed in r²SCAN+rVV10 at one k-point, without spin, first by VASP and then more tightly by our DFT code, which moved this cell's atoms by up to 1.38 Å. The density, the neighbours, the spectrum and HSE06's levels are our DFT code's, of the cells as it left them. The moduli, the formation energy and any dielectric constant are VASP's, of the cells as VASP had left them. A cell counts as relaxed if no force is over 0.15 eV/Å. A learned potential proposes how the ions follow a strain or a field, and directions in which it slides are pinned. That can leave one cell's modulus a fifth too high. The moduli are Voigt's averages, an upper bound. Neighbours are counted within 0.4 Å of the sum of their covalent radii but not across four-membered rings, and their means are over the atoms. The mean bond length averages each kind of bond's median. The formation energy is from the elements' crystals and molecules, whose runs had their own cutoff and k-meshes, with no correction. The electrons' responses are plain r²SCAN's. The spectrum is our DFT code's, of independent electrons on a 2×2×2 mesh, with the empty bands raised by HSE06's shift. Tauc's line is fitted where α is 100,000 to 400,000 per cm. The index is at 1550 nm, from that spectrum alone. The index leaves out the defects' absorption, below the Tauc gap or under 0.25 eV in r²SCAN. From that cut up to the foot of the range of Tauc's fit, or to 0.2 eV above the cut if that is higher, ε₂ is capped by a curve of Tauc's form, (1 − cut/E)², which is scaled to meet the spectrum there, so that ε₂ falls to zero with no step. That shape is a choice. The cut, and the share of ε₂ that the cap keeps, are the whole glass's. A nearly gapless cell's index can be a fifth from the others'.", "check_against_measurements": {"summary": "Against measurements on chalcogenide films and glasses, this method's mean error, and its root-mean-square error in a change, were: density 3% low and 4% (32 cases, and 1 with no value); Young's modulus 14% low and 20% (32 cases); index 7% high and 11% (18 cases); dielectric constant κ 4% high and 24% (8 cases, and 2 with no value); Tauc gap 22% low and 29% (27 cases). Over amorphous materials of all sorts, they were 1% high and 2% for 50 bond lengths, and 1% high and 13% for 53 coordination numbers. Between like materials the Tauc gap did no better than predicting no change. There were too few cases to judge dielectric constant κ. No formation energy or thermal conductivity was compared. The check didn't have the cap on the spectrum, or our DFT code's relaxation, spectra and levels, so the errors with those are untested.", "properties": {"density": {"bar": "met", "least_change_taken_as_resolved": "10%"}, "Young's modulus": {"bar": "missed, with an error in a change of 20%, against a bar of 13% and 44% for predicting no change", "least_change_taken_as_resolved": "22%"}, "refractive index": {"bar": "missed, with an error in a change of 11%, against a bar of 3.5% and 22% for predicting no change", "least_change_taken_as_resolved": "13%"}, "mean bond length": {"bar": "missed, with an error in a change of 2.7% among films, against a bar of 2% and 22% for predicting no change", "least_change_taken_as_resolved": "4%"}, "mean coordination number": {"bar": "missed, with an error in a change of 13% (15% among films), against a bar of 10% and 69% for predicting no change", "least_change_taken_as_resolved": "17%"}}, "failed": {"Tauc gap, between like materials": "an error in a change of 29%, against a bar of 9% and 24% for predicting no change"}}, "atoms_in_the_cell": {"Sb": 30, "Se": 31, "Te": 36}, "density_g_per_cm3": 5.472, "youngs_modulus_gpa": null, "mean_coordination": 2.433, "mean_bond_length_angstrom": 2.747, "formation_energy_ev_per_atom": -0.057, "refractive_index": 3.975, "tauc_gap_ev": 0.947, "bulk_modulus_gpa": null, "shear_modulus_gpa": null, "hse06_gap_between_levels_at_gamma_ev": 1.071, "failures": ["It gave no response to a field. As VASP had left it, its gap in r²SCAN is under 0.25 eV, which is too narrow for a finite field."], "structure_from_the_learned_potential": {"cubic_cell_side_angstrom": 14.615, "positions_angstrom": {"Sb": [[1.761, 14.559, 10.237], [12.402, 9.406, 5.526], [10.302, 5.532, 5.994], [10.347, 8.369, 12.769], [10.04, 2.7, 0.81], [8.887, 4.744, 9.565], [12.638, 0.1, 14.391], [0.674, 7.648, 13.527], [13.214, 6.046, 3.834], [13.934, 4.452, 12.607], [1.055, 2.528, 7.111], [11.743, 12.817, 7.661], [12.594, 0.615, 10.201], [13.462, 3.514, 1.606], [12.518, 13.156, 3.906], [3.674, 3.45, 3.855], [3.6, 7.59, 1.873], [4.622, 10.366, 4.356], [7.88, 11.315, 13.576], [4.166, 9.776, 8.553], [4.317, 11.52, 0.452], [6.264, 4.2, 0.372], [4.439, 0.571, 13.54], [0.819, 10.203, 3.317], [7.676, 3.212, 4.196], [1.891, 6.763, 10.118], [11.512, 10.47, 1.107], [12.573, 4.956, 9.054], [5.27, 1.607, 9.854], [5.601, 5.369, 11.383]], "Se": [[10.851, 11.246, 4.39], [0.006, 2.112, 14.393], [1.754, 5.218, 13.275], [2.697, 12.354, 3.131], [2.672, 13.467, 14.162], [13.333, 8.423, 2.767], [14.452, 11.188, 5.594], [10.031, 4.216, 3.374], [3.375, 11.609, 6.784], [9.024, 8.853, 0.4], [5.672, 9.145, 2.163], [5.411, 10.597, 12.877], [14.035, 14.073, 8.309], [4.434, 6.984, 9.316], [2.953, 1.82, 11.797], [7.716, 1.837, 1.453], [10.489, 12.684, 0.078], [9.076, 10.223, 11.453], [2.112, 9.398, 0.668], [3.401, 0.379, 8.288], [7.707, 6.729, 10.71], [0.747, 4.989, 2.721], [12.482, 9.78, 13.418], [12.641, 5.443, 0.038], [11.038, 4.189, 11.038], [10.442, 6.673, 8.464], [7.865, 4.838, 6.394], [2.552, 8.473, 11.946], [13.912, 6.537, 6.24], [10.768, 13.319, 9.958], [4.593, 1.546, 2.358]], "Te": [[10.598, 1.343, 12.903], [6.653, 12.531, 3.952], [13.942, 13.598, 12.186], [9.486, 6.576, 1.945], [8.601, 14.03, 6.863], [1.277, 8.842, 8.145], [8.225, 9.54, 7.097], [11.374, 2.699, 7.694], [5.523, 6.784, 13.84], [9.853, 1.07, 5.004], [0.19, 10.709, 9.864], [13.253, 2.54, 5.63], [5.775, 8.442, 6.303], [5.449, 13.646, 11.172], [13.48, 7.038, 11.196], [2.073, 14.019, 4.982], [2.597, 11.73, 10.83], [1.919, 5.229, 6.673], [10.149, 14.123, 2.46], [7.931, 13.942, 12.386], [0.305, 2.956, 9.798], [7.221, 2.898, 11.957], [1.183, 1.691, 3.733], [6.028, 5.349, 3.013], [9.022, 5.068, 14.176], [5.708, 12.875, 6.82], [9.665, 8.032, 4.792], [8.077, 1.248, 8.896], [3.394, 3.011, 0.594], [6.956, 11.403, 8.938], [6.542, 13.193, 1.19], [5.078, 2.172, 5.949], [11.676, 10.089, 8.304], [2.601, 8.104, 4.596], [13.899, 12.148, 1.602], [4.58, 4.446, 7.586]]}}, "structure_relaxed_by_dft": {"cubic_cell_side_angstrom": 14.805, "positions_angstrom": {"Sb": [[1.631, 0.002, 10.325], [12.651, 9.689, 5.556], [10.298, 5.974, 5.958], [10.696, 8.404, 13.47], [10.306, 2.941, 0.785], [8.516, 4.593, 9.685], [12.681, 14.556, 14.216], [0.343, 7.642, 13.823], [13.533, 6.173, 4.166], [13.888, 4.259, 12.891], [0.648, 2.557, 7.184], [11.59, 13.203, 7.385], [12.484, 1.043, 10.054], [13.88, 3.38, 1.891], [13.015, 13.383, 3.893], [3.697, 3.371, 4.043], [3.837, 7.652, 1.583], [4.925, 10.141, 4.617], [8.036, 11.112, 13.626], [4.353, 9.607, 8.97], [4.458, 11.365, 0.496], [6.532, 4.209, 0.408], [4.811, 0.192, 14.061], [1.044, 10.257, 3.391], [7.956, 3.368, 4.171], [1.462, 6.937, 10.326], [12.081, 10.763, 1.175], [12.269, 5.331, 9.092], [5.476, 1.414, 10.058], [5.287, 5.479, 11.801]], "Se": [[11.251, 11.486, 4.222], [0.728, 2.118, 0.272], [1.508, 5.255, 13.065], [3.453, 12.19, 3.338], [2.875, 13.437, 14.502], [13.939, 8.572, 2.808], [14.729, 11.342, 5.595], [10.258, 4.447, 3.362], [3.791, 11.468, 7.12], [9.453, 9.322, 0.816], [5.857, 9.145, 2.178], [5.578, 10.587, 12.954], [13.729, 14.556, 8.102], [4.05, 6.724, 9.83], [3.303, 1.659, 11.558], [7.948, 1.997, 1.309], [10.792, 12.835, 14.782], [9.411, 9.887, 11.744], [2.333, 9.609, 0.597], [2.939, 0.66, 8.095], [7.423, 6.612, 10.886], [0.79, 4.919, 3.083], [12.914, 9.902, 13.639], [12.925, 5.272, 0.401], [10.756, 4.421, 11.036], [10.278, 6.951, 8.47], [7.92, 5.039, 6.238], [1.985, 8.699, 12.143], [14.491, 6.737, 6.426], [10.17, 13.741, 9.537], [4.241, 1.833, 1.983]], "Te": [[10.92, 1.592, 13.033], [5.608, 13.65, 3.453], [13.351, 13.586, 11.653], [9.667, 6.871, 2.14], [8.263, 14.105, 5.859], [1.452, 9.1, 8.254], [8.245, 9.683, 7.343], [11.328, 3.142, 7.529], [5.725, 7.128, 14.078], [10.247, 1.092, 4.937], [0.384, 11.198, 9.768], [13.194, 3.174, 5.505], [5.911, 8.135, 6.951], [5.795, 13.741, 11.609], [13.244, 6.857, 11.815], [2.47, 14.083, 5.966], [2.731, 12.189, 10.916], [2.013, 5.101, 6.952], [10.636, 14.554, 2.501], [8.377, 13.861, 12.629], [14.69, 2.924, 10.106], [7.474, 2.638, 11.63], [1.448, 1.404, 4.467], [6.13, 5.34, 2.954], [9.078, 5.22, 14.36], [5.78, 13.034, 7.782], [9.634, 8.418, 4.647], [8.42, 0.45, 8.373], [2.952, 3.407, 0.356], [7.161, 11.229, 9.382], [6.781, 13.477, 0.907], [5.385, 2.187, 5.988], [11.841, 10.548, 8.25], [2.822, 8.267, 4.673], [14.427, 12.491, 1.578], [4.664, 4.094, 7.929]]}}, "structure_as_vasp_had_left_it": {"cubic_cell_side_angstrom": 14.751, "positions_angstrom": {"Sb": [[1.506, 0.176, 10.265], [12.474, 9.53, 5.462], [10.395, 5.699, 5.888], [10.536, 8.479, 13.321], [10.072, 2.859, 0.762], [8.648, 4.539, 9.521], [12.574, 14.721, 14.504], [0.097, 7.944, 13.955], [13.488, 6.064, 3.872], [14.036, 4.272, 12.842], [1.072, 2.657, 7.246], [11.613, 13.112, 7.634], [12.421, 0.71, 10.331], [13.952, 3.272, 1.853], [12.907, 13.272, 4.102], [3.578, 3.31, 4.007], [3.682, 7.763, 1.723], [4.798, 10.349, 4.553], [8.017, 11.423, 13.761], [4.428, 9.381, 8.83], [4.416, 11.672, 0.504], [6.323, 4.441, 0.375], [4.559, 0.466, 13.475], [0.956, 10.332, 3.266], [7.769, 3.351, 4.055], [1.425, 6.813, 10.694], [11.961, 10.75, 1.239], [12.389, 5.103, 9.091], [5.266, 1.53, 9.712], [5.546, 5.568, 11.747]], "Se": [[11.086, 11.401, 4.2], [0.762, 2.073, 0.116], [1.64, 5.395, 13.138], [3.024, 12.226, 3.348], [2.739, 13.536, 14.126], [13.618, 8.454, 2.767], [14.5, 11.345, 5.62], [10.173, 4.299, 3.234], [3.816, 11.458, 7.146], [9.371, 9.271, 0.811], [5.691, 9.357, 2.162], [5.597, 10.687, 13.091], [13.979, 14.195, 8.469], [4.027, 6.635, 9.908], [3.172, 1.853, 11.67], [7.685, 2.054, 1.237], [10.765, 12.778, 14.723], [9.345, 10.143, 11.771], [2.008, 9.68, 0.752], [3.036, 0.297, 8.166], [7.596, 6.659, 10.617], [0.901, 5.003, 2.831], [12.879, 9.949, 13.569], [12.837, 5.062, 0.301], [10.807, 4.339, 11.046], [10.478, 6.806, 8.33], [7.967, 4.925, 6.197], [1.822, 8.882, 12.217], [14.326, 6.504, 6.276], [10.568, 13.607, 9.923], [4.348, 1.737, 2.055]], "Te": [[10.737, 1.443, 12.94], [6.626, 12.849, 3.942], [13.839, 13.746, 12.195], [9.616, 6.772, 1.976], [8.578, 14.013, 6.288], [1.617, 8.807, 8.172], [8.372, 9.614, 7.216], [11.39, 2.852, 7.657], [5.797, 7.247, 14.006], [9.993, 1.227, 4.847], [0.509, 11.275, 8.988], [13.41, 2.528, 5.755], [5.889, 8.145, 6.663], [5.575, 13.67, 11.294], [13.192, 6.826, 11.77], [2.56, 13.85, 5.519], [2.235, 12.061, 10.962], [1.947, 5.355, 6.736], [10.447, 14.458, 2.559], [8.085, 14.044, 12.484], [0.156, 3.024, 9.91], [7.466, 2.571, 11.35], [1.412, 1.289, 4.243], [5.983, 5.479, 2.952], [8.976, 5.196, 14.222], [5.848, 12.971, 7.71], [9.679, 8.178, 4.612], [8.031, 0.875, 8.548], [3.141, 3.231, 0.368], [7.325, 11.163, 9.284], [6.648, 13.407, 1.191], [5.333, 2.158, 5.936], [11.432, 10.339, 8.136], [2.705, 8.249, 4.501], [14.301, 12.554, 1.653], [4.7, 4.084, 7.881]]}}, "notes_on_the_results": {"why_null": "Values of youngs_modulus_gpa, bulk_modulus_gpa and shear_modulus_gpa that aren't known to be sound are left out."}, "run_times": ["melt and quench on a learned NEP in LAMMPS, and an anneal on PET-MAD-S 1.6, 6 runs (97 to 103 atoms): 1,170 to 1,366 s each on 4 vCPUs (AMD EPYC).", "r²SCAN+rVV10 relaxation in our DFT code, 5 runs (97 to 103 atoms): 94 to 288 s each on 8 vCPUs (AMD EPYC, Intel Xeon).", "r²SCAN optical spectrum and HSE06 levels in our DFT code, 5 runs (97 to 103 atoms): 134 to 300 s each on 16 vCPUs (AMD EPYC, Intel Xeon)."]}